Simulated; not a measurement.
{"formula": "Sc4In2O9", "space_group": "P-3c1", "property": "point defect", "of": {"defect": "Mg on Sc's site", "site": ["Sc", "4d", "1/3", "2/3", 0.3116]}, "method": {"name": "r²SCAN supercell at one k-point, searched from several starting structures in PBEsol, relaxed in VASP, given its energies by single points in our DFT code, corrected for its size, and set against HSE06's band edges", "program": "VASP 6.6.1 for the supercells' structures, with our DFT code for their energies, our DFT code for the band edges and the permittivity, and pydefect 0.10.1 for the correction", "known_error": "Twenty-four acceptors' levels were 0.26 eV from measured ones on average, and mostly too deep, and localised holes were up to 0.8 eV too deep; formation energies were 0.5 eV off for Schottky and Frenkel pairs, nearly all in halides, and a like calculation of neutral oxygen vacancies was 0.8 eV off. All those tests but the oxygen vacancies' had VASP's energies for the supercells, and not our DFT code's. The cells weren't relaxed again in our DFT code, which would usually change the energies only slightly. A capture's relaxation and emission peak are more sensitive to that."}, "notes": ["Charges from +1 to −1 were calculated, in a supercell of 120 atoms whose images lie 10.8 Å apart. There, at one mean-value k-point, away from Γ, VASP relaxed eleven defect structures with PBEsol, and then, with r²SCAN, the best at each charge that the defect held. A relaxation stops, often at its first step in the second functional, once it is predicted to gain under 4 meV more in the first or 8 meV in the second, and that gain is counted. One that runs out of steps may have up to 50 meV left. The size correction (after Kumagai and Oba) uses a static permittivity of 15.8 to 17.3 by axis. Of two sites it is on the one that is lowest at a charge of −1, by 0.14 eV in PBEsol. Its other charges were started only there, and on another site its levels may differ.", "The remaining notes are on the crystal's structure and ground state.", "The gap in r²SCAN is typically 20 to 30% too narrow, by our tests."], "caution": "Some of these results are doubtful; see the notes after them.", "values": {"host_band_gap_eV": 5.43, "stable_charges": [0, -1], "further_charges_may_be_stable": true, "transition_levels": [{"charges": "0/-1", "above_valence_band_eV": 0.91, "below_conduction_band_eV": 4.51, "kind": "hole localised at the defect"}], "formation_energy_with_fermi_level_at_valence_band_top_eV": {"+1": null, "0": 1.8, "-1": 2.71}, "formation_energy_with_fermi_level_in_mid_gap_eV": 0.0, "growth_for_these_energies": {"favours_the_defect": "most", "chemical_potentials_from_elements_at_0_K_eV": {"Mg": -4.85, "Sc": -7.99}, "in_equilibrium_with": ["the phases into which the crystal would decompose, in its place", "O₂ gas at 1000 K and 1 bar", "solid Sc₂O₃ from the Materials Project", "solid MgO from the Materials Project"]}, "unpaired_electrons": {"0": 1, "-1": 0}, "capture_of_a_carrier": {"charge_before": 0, "captures": "electron", "zero_phonon_line_eV": 4.51, "relaxation_energy_eV": 1.12, "mean_phonon_energy_meV": 55, "huang_rhys_factor": 20.2, "classical_barrier_to_nonradiative_capture_eV": 2.57, "emission_peak_if_radiative_eV": 3.39, "emission_width_at_300_K_eV": 0.66}}, "structure": {"cell": {"a": 5.382, "c": 14.412}, "sites": [["Sc", "4d", "1/3", "2/3", 0.022], ["Sc", "4d", "1/3", "2/3", 0.3116], ["In", "4c", 0, 0, 0.1426], ["O", "6f", 0.3069, 0, 0.25], ["O", "12g", 0.0339, 0.3764, 0.9177]], "relaxed_in": "r²SCAN", "starting_structure": "a calculated one from the Alexandria database"}, "ground_state": {"method": "r²SCAN", "program": "our DFT code", "energy_above_hull_meV_per_atom": 45, "magnetic_order": "none"}, "notes_on_the_results": {"notes": ["Aligned by the mean electrostatic potential, HSE06's valence-band top lies 0.68 eV below r²SCAN's, and its conduction-band bottom 0.30 eV above r²SCAN's, whose gap is 4.44 eV with the supercell's settings. Unless it is said below, a deep level stays put while those edges move, so its depth changes by that edge's shift.", "The formation energies and levels are from single points in our DFT code with r²SCAN, at the same k-point, on the structures that VASP relaxed: the perfect cell's and the defect's at charges of +1, 0 and −1, and also as the trapped hole distorts it. The elements' energies are our DFT code's too, as the chemical potentials are. The structures, the spins, the orbitals that decide which states count and the relaxation that follows a capture are VASP's. So are r²SCAN's own gap and band edges above, and the energy by which the perfect crystal traps a carrier, which therefore compares only roughly with the energies here.", "At the level (0/−1) the hole is localised on a single O (one with 2 In, 1 Mg and 1 Sc neighbours). Its energy is taken from the orbital that it empties, in the distorted cell with that orbital filled, since r²SCAN would spread it out, and moves with the valence-band top from r²SCAN to HSE06. It isn't known whether the defect can turn positive, since no starting structure put a second hole into the first one's distortion.", "At a charge of −1, it has 6 O at 2.07 to 2.22 Å, where Sc had 6 O at 2.07 to 2.20 Å. At a charge of 0 the defect has the localised hole. 73% of its orbital is on one O. The O's bond to Sc, of 2.03 Å, lengthens by 0.16 Å, its bond to Mg, of 2.07 Å, hardly changes, and its 2 bonds to In, of 2.22 Å, lengthen by between 0.14 and 0.21 Å.", "At a charge of +1 it or the atoms near it can rearrange, but the best such structure that was found didn't come out stable: it has 4 O at 1.91 to 2.03 Å, where Sc had 6 O at 2.07 to 2.20 Å (of which 2 O are now 2.40 to 2.44 Å away), and lies 0.5 Å off the site, and one O atom has moved 1.3 Å off its site, and two O have formed a bond of 1.54 Å.", "These energies put the crystal 45 meV per atom above its competing phases of other formulas, so it is taken as level with them, which narrows the chemical potentials' range or fixes them.", "At a charge of 0 the defect can capture an electron from the conduction-band bottom, which frees 4.51 eV. The atoms then move, by 2.3 amu^½ Å in mass-weighted distance, and give 1.12 eV to phonons, so the emission peaks at 3.39 eV. Of that relaxation, 0.27 eV is the correction for the cell's size, mostly for the ions' polarisation beyond it. The motion and its forces are only those within the cell. By the forces that set off that motion, the phonons' mean energy is 55 meV, and so the Huang–Rhys factor is 20. That makes the band 0.59 eV wide at half its height in the cold, and 0.66 eV at 300 K. The two states' parabolas cross 2.6 eV up, which is the classical barrier to capture without light. Any error in HSE06's gap passes into these energies. Stiff modes rule the phonons' mean energy, so the Huang–Rhys factor is a lower bound. The electron is taken from its band's edge, though by this method it first traps itself in this crystal, by perhaps 0.29 eV, which would lower the zero-phonon line by as much. In our tests in GaN, this method's emission peaks were 0.15 to 0.9 eV too low.", "By this method a hole also traps itself in the perfect crystal, by 0.41 eV, so no more than the rest of its depth binds it to the defect.", "O₂ is taken as no richer than at 1000 K and 1 bar, and all else is at 0 K. With the Fermi level less than 2.72 eV below the conduction-band bottom its energy is below zero, so it would form until it had pushed the Fermi level back.", "Only the nearest neighbours are listed, so longer bonds may be left out. HSE06 often makes so wide a gap too narrow, by a few tenths of an eV or, in the widest, by over 2 eV, so levels may lie further from one edge or both than is given, and one just inside the true gap may be missed. The edges' error also passes into the formation energies of charged states, and of those with a shallow or localised carrier.", "With two or more holes, this defect may have a lower structure than the search found, since two O atoms can then bond, and not every pair was tried. So the values that this is likeliest to change aren't given, and the others are for the structures that were found."]}, "run_times": {"this_property": ["Our DFT code, r²SCAN single point, 6 runs: from 14 s (30 atoms, 36 k-points) to 3.9 min (120 atoms, 1 k-point, spin-polarised) on 4 vCPUs (Intel Xeon), summing to 11 min.", "Our DFT code, HSE06 single point (30 atoms, 36 k-points): 87 s on 16 vCPUs (AMD EPYC).", "Our DFT code, r²SCAN single point with band energies (30 atoms, 72 k-points, bands at 4 k-points): 19 s on 4 vCPUs (AMD EPYC).", "Our DFT code, r²SCAN DFPT Γ-point phonons, permittivity and Born charges with their ground state (30 atoms, 36 k-points, further k-points of its own for the field's response): 64 s on 16 vCPUs (AMD EPYC).", "pydefect, finite-size charge corrections, 18 runs: 2 to 4 s each on 4 vCPUs, summing to 42 s.", "Our DFT code, r²SCAN single point with band energies (30 atoms, 72 k-points, bands at 14 k-points): 51 s on 4 vCPUs (Intel Xeon).", "Its runs, timed or not, include those on the perfect crystal, and any on an element, but not those behind its hull of competing phases."]}}